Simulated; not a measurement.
{"formula": "Rb2PbSnBr6", "space_group": "P2_1/c", "property": "refractive index and optical absorption", "method": {"name": "r²SCAN+rVV10 by independent particles, moved to HSE06's gap, without excitons, local fields, phonons or spin–orbit coupling", "program": "dft", "known_error": "In our tests on 54 crystals with direct gaps over 1.2 eV, it missed the refractive index measured below the gap by 3% on average, while Abbe numbers were about a quarter too high, and absorption near the edge was often only half the measured."}, "notes": ["If p, d or f levels of Pb form a band edge, spin–orbit coupling mixes them, which can shrink the spread between polarisations.", "The onsets share the error of HSE06's gap. In our tests on 56 compounds of Tl, Pb or Bi, HSE06 without spin–orbit coupling missed the measured gap by 0.5 eV on average, and was usually too wide.", "If this is a halide perovskite, its gap with the coupling is far too narrow: in our tests by 0.5 eV with germanium, and in static cubic cells by 1.1 to 2.1 with tin and 1.5 with lead.", "The remaining notes are on the crystal's structure and ground state.", "Without spin–orbit coupling, the gap in r²SCAN+rVV10 of a compound of Pb, Bi or Po can be far wider than the real one, as it is in PbTe and Bi₂Te₃.", "With spin–orbit coupling a gap in r²SCAN+rVV10 is usually too narrow, so it needn't be nearer the real one than the gap without."], "caution": "Some of these results are doubtful; see the notes after them.", "structure": {"cell": {"a": 7.617, "b": 8.383, "c": 13.655, "beta": 123.76}, "sites": [["Rb", "4e", 0.2874, 0.0904, 0.7506], ["Pb", "2a", 0, 0, 0], ["Sn", "2d", 0.5, 0, 0.5], ["Br", "4e", 0.1463, 0.0236, 0.2527], ["Br", "4e", 0.2324, 0.6884, 0.0512], ["Br", "4e", 0.3754, 0.1932, 0.0518]], "relaxed_in": "r²SCAN+rVV10", "starting_structure": "a calculated one from the Alexandria database"}, "values": {"refractive_index_at_long_wavelengths": 2.11, "electronic_permittivity": 4.45, "refractive_index_at_589_nm": 2.32, "refractive_index_at_589_nm_by_polarisation": {"at 3° from a": 2.31, "along b": 2.31, "nearly perpendicular to the ab plane": 2.34}, "birefringence_at_long_wavelengths": 0.041, "birefringence_at_589_nm": 0.03, "abbe_number": null, "onset_of_direct_absorption_at_1_per_μm_eV": 2.34, "onset_above_band_gap_eV": 0.17, "onset_of_direct_absorption_at_10_per_μm_eV": 2.99, "direct_absorption_at_589_nm_per_μm": 0, "efficiency_of_an_ideal_solar_cell_0.5_μm_thick_by_direct_absorption_percent": 15.6}, "ground_state": {"method": "r²SCAN+rVV10", "program": "dft", "energy_above_hull_meV_per_atom": 25, "magnetic_order": "none"}, "notes_on_the_results": {"notes": ["Every transition is moved up by 0.34 eV, which makes the least direct gap 2.18 eV, as in HSE06. That is also its band gap.", "The transition across r²SCAN+rVV10's least direct gap, at Γ, is allowed: its Kane energy 2|p|²/m is 1.93 eV, as a mean over polarisations.", "Some polarisation reaches 1 per μm at 2.21 eV, and at 2.53 eV all of them do, a spread of 0.32 eV. The first polarisation lies at 5° from a and the last along b, 90° apart.", "Up to 9 eV, the mean ε₂, smoothed by 0.1 eV, has peaks of 4.2 at 3.7 eV, 6.1 at 5.2 eV and 4.5 at 8.8 eV.", "The mean index rises by 0.2452 from 656 to 486 nm, for an Abbe number of 5.4, which doesn't count, since the crystal absorbs at or near those wavelengths.", "Sunlight (AM1.5G) offers 11.0 mA/cm² above the band gap of 2.18 eV, of which a film 500 nm thick on a mirror, with no reflection at its front, absorbs 9.0. With only the radiative loss of a perfect absorber with that gap, a film's efficiency would be 15.6%.", "Spin–orbit coupling, which is left out, narrows the least direct gap by 0.66 eV, and may move the onsets by as much. The absorption at 589 nm could then be much stronger. A solar cell's efficiency could be far from this one."]}, "run_times": {"this_property": ["HSE06 single point with band energies (20 atoms, 18 k-points, bands at 3 k-points): 28 s on 32 vCPUs (Intel Xeon).", "r²SCAN+rVV10 single point with independent-particle optics (20 atoms, 24 k-points, 12-point k-mesh for the optics, 211 bands, k·p interpolation between the k-points): 43 s on 16 vCPUs (Intel Xeon).", "r²SCAN+rVV10 single point with independent-particle optics (20 atoms, 24 k-points, 1 k-point for the optics, 41 empty bands): 21 s on 16 vCPUs (Intel Xeon).", "Together these used 32 vCPU-minutes."]}}